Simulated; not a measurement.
{"formula": "VPt", "space_group": "Pmma", "property": "magnetic ground state among collinear orders", "method": {"name": "r²SCAN", "program": "dft", "known_error": "On metals of V to Ni other than oxides and halides in our tests, it told rightly whether a magnet has a net moment or is an antiferromagnet in 82 of 96, made strong magnets' net moments 14% too large on average, and gave moments to 13 of 22 that have no magnetic order."}, "notes": ["The moments are spins alone, and a site's is that within a sphere whose radius is about 0.4 of its atom's shortest bond.", "The values with spin–orbit coupling rest on a further run, with no atom moved and the spins started along c. All the others leave it out.", "r²SCAN can give a metal moments that are too large, or that the real one lacks, and can choose the wrong order."], "caution": "Some of these results are doubtful; see the notes after them.", "values": {"magnetic_order": "antiferromagnetic", "kind_of_order_is_decided_in_this_method": true, "net_moment_μB_per_formula_unit": 0.0, "site_moments_μB": {"V": [1.39, -1.39]}, "with_spin_orbit": {"sizes_of_spin_moments_μB": {"V": 1.37}}, "without_it_on_the_same_k_points": {"sizes_of_spin_moments_μB": {"V": 1.39}}, "list_of_orders": [{"order": "the ground state's order (spins opposed in all of the V–V pairs at 2.68 Å, none at 2.75 Å, all at 3.84 Å and all at 4.78 Å)", "energy_meV_per_magnetic_atom": -107}, {"order": "spins opposed in all of the V–V pairs at 2.68 Å, none at 2.75 Å, 2/3 at 3.84 Å and none at 4.78 Å", "energy_meV_per_magnetic_atom": -103}, {"order": "spins opposed in all of the V–V pairs at 2.68 Å, half at 2.75 Å, half at 3.84 Å and all at 4.78 Å", "energy_meV_per_magnetic_atom": -90}, {"order": "spins opposed in all of the V–V pairs at 2.68 Å, half at 2.75 Å, half at 3.84 Å and none at 4.78 Å", "energy_meV_per_magnetic_atom": -73}, {"order": "parallel spins (0.7 μB on V)", "energy_meV_per_magnetic_atom": 0}]}, "structure": {"cell": {"a": 4.455, "b": 2.699, "c": 4.77}, "sites": [["V", "2e", 0.25, 0, 0.1724], ["Pt", "2f", 0.25, 0.5, 0.6766]], "relaxed_in": "r²SCAN", "starting_structure": "a calculated one from the Materials Project"}, "ground_state": {"method": "r²SCAN", "program": "dft", "energy_above_hull_meV_per_atom": 0}, "notes_on_the_results": {"notes": ["By their coarse meshes of k-points, the list's energies can be several meV off.", "Spins are opposed in all of the V–V pairs at 2.70 Å and in none at 2.77 Å.", "This is the lowest state found from 14 collinear starts. The list's distances and energies, per V, are from rougher runs with fewer k-points, on the structure relaxed from parallel spins. With the two compared states relaxed and with the full k-points, this state lies 112 meV per V below parallel spins. The list leaves out further states, from −15.9 up."]}}